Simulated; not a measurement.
{"formula": "CeRh2Sn2", "space_group": "P4/nmm", "property": "orbital make-up of the electronic states", "method": {"name": "r²SCAN, with Löwdin's projections of the states", "program": "our DFT code", "known_error": "In our tests on 61 crystals, our DFT code and VASP agreed within 0.05 eV on a centre and 1 point on a share nine times in ten, but another choice of orbitals often changes a share by 10 to 60% of itself, and typically moves a centre by 0.1 eV, or by 0.3 for an early metal's d and 0.7 for a metal's p."}, "notes": ["Our DFT code projects the states on free atoms' orbitals, made orthogonal by Löwdin's method, and our own script averages over energy, so counts and shares are approximate.", "A shell's centre is the mean energy of the middle 80% of its filled states, over all its element's atoms, and its marks are the means around their 10% and 90% points. Its count includes its share of the bonds, so a formally empty shell has one too.", "Energies are from the Fermi level, and states are counted down to −12 eV, or −17 for Ce 5d, Sn 5s and Sn 5p. A shell may have gaps between its marks, so its centre is a mean and needn't be a level. Weight in a distant band can pull a mark far out, and the centre too.", "Densities of states are of both spins, and are converged to about 5%, except beside narrow peaks and in dips. Those at the Fermi level are averaged over about 0.1 eV, so beside a steep edge they take in its tail.", "The rest of the states lies in shells that aren't named, such as most elements' outer s, or in no orbital, as between the atoms. Most metals' empty p shells aren't projected on, so their neighbours' counts and shares take in part of that weight.", "The d shell of Ce is wide enough to take in part of the neighbours' states, so its weight in the filled states and at the Fermi level can be too high.", "These states are calculated without spin–orbit coupling, which would split Ce 4f and Sn 5p.", "The remaining notes are on the crystal's structure and ground state.", "r²SCAN leaves the 4f electron of trivalent Ce at the Fermi level, which can make an insulator a metal. A partly filled 4f shell has several states in r²SCAN, and a calculation can end in one that is up to 0.1 eV per atom above the lowest.", "r²SCAN can give a metal moments that are too large, or that the real one lacks, and can choose the wrong order."], "caution": "The crystal's structure or ground state is in some doubt; see the notes after the results.", "structure": {"origin_choice": 2, "cell": {"a": 4.493, "c": 10.657}, "sites": [["Ce", "2c", 0.25, 0.25, 0.2499], ["Rh", "2a", 0.75, 0.25, 0], ["Rh", "2c", 0.25, 0.25, 0.6314], ["Sn", "2b", 0.75, 0.25, 0.5], ["Sn", "2c", 0.25, 0.25, 0.8721]], "relaxed_in": "r²SCAN", "starting_structure": "a calculated one from the Materials Project"}, "values": {"filled_shells": {"Ce 5d": {"electrons_per_atom": 2.0, "centre_eV": -2.33, "lower_mark_eV": -6.7, "upper_mark_eV": -0.3}, "Ce 4f": {"electrons_per_atom": 1.2, "centre_eV": -0.42, "lower_mark_eV": -1.5, "upper_mark_eV": -0.2}, "Rh 4d": {"electrons_per_atom": 8.5, "centre_eV": -2.46, "lower_mark_eV": -4.1, "upper_mark_eV": -1.2}, "Sn 5s": {"electrons_per_atom": 1.3, "centre_eV": -7.92, "lower_mark_eV": -9.4, "upper_mark_eV": -3.8}, "Sn 5p": {"electrons_per_atom": 2.6, "centre_eV": -3.09, "lower_mark_eV": -5.5, "upper_mark_eV": -0.6}}, "states_at_the_fermi_level_per_eV_per_atom": 0.65, "mean_states_per_eV_per_atom_in_ranges_from_the_fermi_level": {"−1.5 to 0 eV": 0.74, "−0.3 to 0 eV": 0.78, "0 to 0.3 eV": 0.65, "0 to 1.5 eV": 1.4}, "shares_at_the_fermi_level_percent": {"Rh 4d": 30, "Sn 5p": 25, "Ce 5d": 22, "Ce 4f": 15, "Sn 5s": 3, "the rest": 6}, "states_at_the_fermi_level_per_eV_per_atom_of_its_element": {"Ce 5d": 0.71, "Ce 4f": 0.48, "Rh 4d": 0.48, "Sn 5s": 0.043, "Sn 5p": 0.4}}, "ground_state": {"method": "r²SCAN", "program": "our DFT code", "energy_above_hull_meV_per_atom": 0, "magnetic_order": "antiferromagnetic", "kind_of_order_is_decided_in_this_method": false}, "notes_on_the_results": {"notes": ["Within 1.5 eV of the Fermi level the density of states, per eV and atom and averaged over about 0.1 eV, is highest (4.63) at the upper end of that range. Within 1.5 eV of the Fermi level it is lowest (0.57) at +1.05 eV.", "The remaining notes are on the crystal's structure and ground state.", "The magnetic order is undecided, since the lowest states are too close to rank with confidence."]}, "run_times": {"this_property": ["Our DFT code, r²SCAN single point with density of states (20 atoms, 144 k-points, 847-point k-mesh for the density of states, spin-polarised): 13 min on 16 vCPUs (AMD EPYC)."]}}